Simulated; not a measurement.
{"reaction": "[GeCl₅(H₂O)]⁻ + Cl⁻ ⇌ [GeCl₆]²⁻ + H₂O", "what": "Binding of Cl⁻, to give Ge(IV) with 6 × chloride, at a net charge of −2", "ligand": {"name": "chloride", "as_a_neutral_molecule": "HCl", "SMILES_without_its_movable_protons,_and_with_its_donors_numbered": "[Cl-:1]"}, "about": "An equilibrium in water at 25 °C and infinite dilution, of the sort that decides what wet etches, cleans and polishes dissolve and keep in solution. A complex here has one central atom, and is given in its lowest form found, with whatever number of bound waters that has. Ions and ligands are crossed to fill series, so many of these species would really precipitate, polymerise or react further, or form too slowly to be seen, and none of that is considered.", "series": ["Binding of Cl⁻, to give M(IV) with 6 × chloride, at a net charge of −2", "Binding of L, with a charge of −1, to give Ge(IV) with 6 × L, at a net charge of −2", "Binding of Cl⁻, to give Ge(IV) with n × chloride, at a net charge of +4 − n"], "method": {"solvent": "There are two models of the water, both inside a continuum. The fuller one gives each solute 12 explicit outer waters, beyond any that are bound to its centre. The other has no outer waters. The continuum has no hydrogen bonds, and hydrates small or highly charged ions too weakly, so without outer waters a reaction that neutralises charge is often too favourable by many powers of ten.", "structures": "The learned potential OrbMol-v2, with a cheap continuum and corrections from DFT, searched the number of bound waters, the donors, the protons' places, the shape and the conformation. The lowest forms were then relaxed in B3LYP-D4 by PySCF, in C-PCM water with SMD's radii, with def2-SVP on H to F, def2-TZVP on heavier atoms (less the main groups' f functions), and diffuse functions on N, chalcogens and halogens. They were ranked by their free energy in ωB97M-V, the main method, less 8 kJ/mol for each bound water, which is our estimate of its gain from outer waters. The lowest was given outer waters, as were any close second and any likely form with one or two more bound waters, which may last only among outer ones. The lowest of those was then taken, by that method and the potential's vibrations, or by DFT's own where those were in doubt. It's used in every method. The model with no outer waters uses the form from which that cluster was begun, which needn't be its own lowest. Except under its clusters, a species is described below as it is with no outer waters.", "outer_waters": "The learned potential searched about 250 arrangements of the outer waters on that form, and B3LYP-D4 relaxed the whole of the likeliest cluster in which the solute keeps its protons and ligands. Its vibrations are from one-sided differences of DFT's forces, less the potential's estimate of their anharmonic error. A solute X has the chemical potential of X(H₂O)₁₂, less that of (H₂O)₁₂ at a twelfth of the liquid's concentration. One minimum so stands for the liquid's many arrangements. Bound waters may come off as it relaxes, which leaves more than 12 outer ones, and those further ones are subtracted at water's own chemical potential. The solute's conformation isn't searched again among the waters, so it may keep an inner hydrogen bond that they would really open. A free ligand, or an ion with only water's ligands, usually has the mean of two or three independent searches. Any CCSD(T) value with outer waters is ωB97M-V's, plus what CCSD(T) changes in the reaction without them, in which each proton is for this counted as H₃O⁺ less H₂O. There is none if a species has another form among the waters.", "free_energies": "All methods share the terms for nuclear motion: a rigid rotor with B3LYP-D4's unscaled harmonic vibrations, from differences of its forces, with Grimme's free-rotor entropy for modes under about 100 cm⁻¹. Small imaginary wavenumbers, which waters' nearly free turns often give, count as real. The terms include the spin's multiplicity and the symmetry number, which for a complex and its clusters is that of its donors on the nearest ideal polyhedron, halved if it's chiral and its ligand isn't. A linear complex has the whole molecule's, if that is larger. Other forms, conformers and orbital degeneracy aren't counted. Solutes are at 1 mol/L, and water is the pure liquid.", "energies": "Final energies are single points by PySCF, in the def2-TZVPD basis with density fitting, in SMD's continuum of water at 25 °C, with SMD18's radii for Br and I and at least 2 Å for each metal. Elements past Kr have def2's scalar-relativistic core potentials, and there is no other relativity, no spin–orbit coupling and no counterpoise correction. The second continuum is C-PCM, with 1.2 times the van der Waals radii (1.32 Å for H, and at least 2.4 Å for metals) and no surface tensions. The values in a vacuum are on the same structures. There most ions with two or more negative charges don't bind their last electrons, which only the basis holds in. CCSD(T) is a composite estimate of its basis limit in a vacuum, with ωB97M-V's solvation energy added: Hartree–Fock in quadruple zeta, MP2's correlation extrapolated from triple and quadruple zeta (both by PySCF), and Psi4's DLPNO-CCSD(T) less its local MP2 in triple zeta, with its normal cut-offs, but for a tight one on pairs and looser ones on triples. The bases are jun-cc-pV(n+d)Z for H, B to F and Al to Cl, cc-pwCVnZ for the d block, and aug-cc-pwCVnZ less its highest diffuse shell for the heavier p block, with core potentials from Cu on. The d block's outer cores and the heavier p block's d shells are correlated, and other cores are frozen. On 14 small reactions of ours, the local approximation was 0.014 eV (0.6% of their mean size) from canonical CCSD(T) on average, and at most 0.04 eV (3%), and bound every complex a little too weakly.", "water": "With outer waters, a water molecule's chemical potential is the step from (H₂O)₁₂ to (H₂O)₁₃, by the means of about 16 searches of each. Without them, it's that of one molecule in the continuum, at 55.34 mol/L.", "properties": "Charges, spins and Wiberg's bond orders are of ωB97M-V's orbitals in SMD, in intrinsic atomic orbitals that are built on the free atoms' Hartree–Fock orbitals. The frontier levels are that calculation's too, where the lowest empty one is often a diffuse state, and the dipole is about the centre of mass.", "tests": "Of 464 species that were searched again with twice the starts, 13 came out over 14 kJ/mol lower with outer waters, which is 2.5 powers of ten in a constant, and 13 as much higher. The largest fall was 25 kJ/mol. Of 925 searches of outer waters on ions that had several, 1 ended over 25 kJ/mol above their middle one, or the lower of two. Such a stray is left out, but wouldn't be noticed in a complex with a ligand, which nearly always has only one. In 189 reactions with no outer waters, ωB97M-V/def2-QZVPPD was 2.9 kJ/mol from the main method on average (4.2% of their free energies' mean size). In 189 reactions with no outer waters, ωB97M-V by Psi4 was 0.9 kJ/mol from the main method on average (1.3% of their free energies' mean size).", "runs": "The runs below include those on rival forms, whose warnings needn't apply to the forms that are used."}, "results": [{"model": "with 12 outer waters", "equation": "[GeCl₅(H₂O)]⁻ + Cl⁻ ⇌ [GeCl₆]²⁻ + H₂O", "known_error": "Against 553 binding constants that were measured, or follow from measured constants, ωB97M-V's values with 12 outer waters were 2.5 powers of ten off on average (50% of their mean size), with a mean error of +1.8. The other methods' average misses were: PBE0-D3(BJ) 3.3, r²SCAN-D4 2.9, CCSD(T) 2.5 (on 131). Between like-charged cases that differ only in the ion or the ligand, the 2741 changes were off by 67% of their measured mean size, and 92% of the 1754 of a power of ten or more had the right sign. Within one oxidation state, the 2708 changes were off by 67% of their measured mean size, and 92% of the 1736 of a power of ten or more had the right sign. The check of ωB97M-V, whose marks were 2 powers of ten, 50% and 85%, was missed. For the 270 with a ligand that we class, like this one, as binding by one donor, the mean error was +0.3, with a standard deviation of 1.9. For the 12 with this case's charges, the mean error was −0.8, with a standard deviation of 2.0. For the 39 with this ligand, the mean error was −1.0, with a standard deviation of 2.0. Too few have this ion to give an error for those.", "scatter": "Independent searches of one solute's outer waters scatter by about 6 kJ/mol, which here is a standard deviation of about 1.5 in the value.", "log₁₀ K of binding": {"ωB97M-V": -6.0, "PBE0-D3(BJ)": -6.5, "r²SCAN-D4": -8.2, "CCSD(T)": -5.2}, "agreement": "The 4 methods agree in sign, and span 3.0, or 50% of ωB97M-V's value. They share the structures and the model of the water, whose errors aren't in that spread."}, {"model": "with no outer waters", "equation": "[GeCl₅(H₂O)]⁻ + Cl⁻ ⇌ [GeCl₆]²⁻ + H₂O", "known_error": "Against 553 binding constants that were measured, or follow from measured constants, ωB97M-V's values with no outer waters were 9.3 powers of ten off on average (185% of their mean size), with a mean error of +9.3. The other methods' average misses were: PBE0-D3(BJ) 10.0, r²SCAN-D4 10.1, LC-ωPBE-D3(BJ) 10.4, CCSD(T) 9.1 (on 188). Between like-charged cases that differ only in the ion or the ligand, the 2741 changes were off by 121% of their measured mean size, and 93% of the 1754 of a power of ten or more had the right sign. Within one oxidation state, the 2708 changes were off by 120% of their measured mean size, and 93% of the 1736 of a power of ten or more had the right sign. The check of ωB97M-V, whose marks were 2 powers of ten, 50% and 85%, was missed. For the 270 with a ligand that we class, like this one, as binding by one donor, the mean error was +6.9, with a standard deviation of 5.1. For the 12 with this case's charges, the mean error was +3.5, with a standard deviation of 5.4. For the 39 with this ligand, the mean error was +8.3, with a standard deviation of 4.2. Too few have this ion to give an error for those.", "log₁₀ K of binding": {"ωB97M-V": 2.0, "PBE0-D3(BJ)": 2.7, "r²SCAN-D4": 2.4, "LC-ωPBE-D3(BJ)": 1.9, "CCSD(T)": 2.8}, "agreement": "The 5 methods agree in sign, and span 0.9, or 45% of ωB97M-V's value. They share the structures and the model of the water, whose errors aren't in that spread.", "in_another_continuum": {"ωB97M-V in C-PCM": 1.3}}], "free_energy's_parts_kJ_per_mol": {"ωB97M-V energy in a vacuum": 207.9, "ωB97M-V SMD solvation": -218.9, "B3LYP-D4 nuclear motion, with spin and symmetry": -0.5, "total with no outer waters": -11.5, "ωB97M-V change to the model with outer waters": 46.0, "total with 12 outer waters": 34.4}, "species": [{"species": "[GeCl₅(H₂O)]⁻", "spin": "singlet", "coordination_number": 6, "shape": "octahedral", "opposite_each_other": ["Cl and Cl", "Cl and Cl", "Cl and H₂O"], "bonds_to_the_centre": [{"donor": "Cl", "B3LYP-D4_lengths_Å": [2.266, 2.298, 2.298, 2.316, 2.317], "ωB97M-V_bond_orders": [0.71, 0.67, 0.67, 0.65, 0.65]}, {"donor": "H₂O", "B3LYP-D4_lengths_Å": [2.209], "ωB97M-V_bond_orders": [0.28]}], "ωB97M-V_charges_e": {"Ge": 1.0, "Cl, on average": -0.44, "H₂O": 0.19}, "most_positive_proton": {"on": "O", "ωB97M-V_charge_e": 0.433, "B3LYP-D4_bond_length_Å": 0.974}, "ωB97M-V_levels_eV": {"highest filled": -9.746, "lowest empty": -0.511}, "ωB97M-V_dipole_D": 6.54, "ωB97M-V_SMD_solvation_energy_kJ_per_mol": -216.2, "CCSD_T1_diagnostic": 0.0107, "B3LYP-D4_zero_point_energy_kJ_per_mol": 80.9, "symmetry_number": 4, "searched": {"relaxations by the learned potential": 352, "constitutions ranked by DFT": 6, "forms that DFT began to relax": 4}, "other_forms": [{"form": "[GeCl₅]⁻", "spin": "singlet", "shape": "trigonal bipyramidal", "donors": {"Cl": 5}, "free_energy_above_it_with_no_outer_waters_kJ_per_mol": {"ωB97M-V": -11.8, "PBE0-D3(BJ)": -16.6, "r²SCAN-D4": -9.8, "LC-ωPBE-D3(BJ)": -17.5}}], "forms_compared_with_outer_waters": {"about": "Each is from its own search, and as DFT left it. Their free energies are by ωB97M-V and the learned potential's vibrations, and are unsure by about 10 kJ/mol. ", "forms": [{"form": "[GeCl₅(H₂O)]⁻", "spin": "singlet", "shape": "octahedral", "donors": {"Cl": 5, "H₂O": 1}, "free_energy_kJ_per_mol": 0}, {"form": "[GeCl₅]⁻", "spin": "singlet", "shape": "trigonal bipyramidal", "donors": {"Cl": 5}, "free_energy_kJ_per_mol": 11}]}, "its_clusters_with_outer_waters": [{"hydrogen_bonds_given_to_the_outer_waters": 2, "hydrogen_bonds_taken_from_them": 5, "ωB97M-V_charge_on_them_e": 0.05, "B3LYP-D4_bonds_to_the_centre_Å": {"Cl": [2.295, 2.325, 2.327, 2.327, 2.333], "H₂O": [1.998]}, "ωB97M-V_chemical_potential_less_that_with_no_outer_waters_kJ_per_mol": -4.2}]}, {"species": "Cl⁻", "spin": "singlet", "ωB97M-V_most_negative_donor's_charge_e": -1.0, "ωB97M-V_levels_eV": {"highest filled": -8.9, "lowest empty": 2.17}, "ωB97M-V_dipole_D": 0.0, "ωB97M-V_SMD_solvation_energy_kJ_per_mol": -269.7, "CCSD_T1_diagnostic": 0.0066, "B3LYP-D4_zero_point_energy_kJ_per_mol": 0.0, "symmetry_number": 1, "its_clusters_with_outer_waters": [{"hydrogen_bonds_given_to_the_outer_waters": 0, "hydrogen_bonds_taken_from_them": 4, "ωB97M-V_charge_on_them_e": -0.25, "ωB97M-V_chemical_potential_less_that_with_no_outer_waters_kJ_per_mol": -32.2}, {"hydrogen_bonds_given_to_the_outer_waters": 0, "hydrogen_bonds_taken_from_them": 4, "ωB97M-V_charge_on_them_e": -0.27, "ωB97M-V_chemical_potential_less_that_with_no_outer_waters_kJ_per_mol": -30.5}, {"hydrogen_bonds_given_to_the_outer_waters": 0, "hydrogen_bonds_taken_from_them": 4, "ωB97M-V_charge_on_them_e": -0.26, "ωB97M-V_chemical_potential_less_that_with_no_outer_waters_kJ_per_mol": -31.9}]}, {"species": "[GeCl₆]²⁻", "spin": "singlet", "coordination_number": 6, "shape": "octahedral", "bonds_to_the_centre": [{"donor": "Cl", "B3LYP-D4_lengths_Å": [2.349, 2.349, 2.349, 2.349, 2.349, 2.349], "ωB97M-V_bond_orders": [0.61, 0.61, 0.61, 0.61, 0.61, 0.61]}], "ωB97M-V_charges_e": {"Ge": 0.92, "Cl, on average": -0.49}, "ωB97M-V_levels_eV": {"highest filled": -9.383, "lowest empty": -0.409}, "ωB97M-V_dipole_D": 0.01, "ωB97M-V_SMD_solvation_energy_kJ_per_mol": -674.0, "CCSD_T1_diagnostic": 0.0106, "B3LYP-D4_zero_point_energy_kJ_per_mol": 17.5, "B3LYP-D4_symmetric_stretch_of_the_bonds_to_the_centre_cm⁻¹": 287, "symmetry_number": 24, "searched": {"relaxations by the learned potential": 352, "constitutions ranked by DFT": 2, "forms that DFT began to relax": 2}, "B3LYP-D4_harmonic_wavenumbers_cm⁻¹": "115 116 118 173 174 175 192 193 193 197 198 265 265 265 287", "B3LYP-D4_atoms_Å": "Ge 0.000 0.000 0.000; Cl 1.206 1.750 -0.999; Cl -0.625 -0.780 -2.126; Cl -1.207 -1.750 0.999; Cl -1.916 1.357 0.064; Cl 0.625 0.781 2.125; Cl 1.916 -1.357 -0.065", "its_clusters_with_outer_waters": [{"hydrogen_bonds_given_to_the_outer_waters": 0, "hydrogen_bonds_taken_from_them": 8, "ωB97M-V_charge_on_them_e": -0.35, "B3LYP-D4_bonds_to_the_centre_Å": {"Cl": [2.298, 2.312, 2.342, 2.358, 2.365, 2.376]}, "ωB97M-V_chemical_potential_less_that_with_no_outer_waters_kJ_per_mol": 1.2}], "the_first_cluster's_B3LYP-D4_atoms_Å": "Ge 0.000 0.000 0.000; Cl 1.304 1.794 -0.751; Cl -1.244 0.080 -2.009; Cl -1.290 -1.890 0.640; Cl -1.521 1.438 0.980; Cl 1.204 -0.124 1.954; Cl 1.499 -1.497 -1.035; O -1.126 -2.162 3.895; H -1.153 -2.171 2.920; H -1.280 -1.209 4.108; O -0.406 4.552 -0.520; H -0.824 4.726 0.337; H 0.121 3.741 -0.377; O -4.628 3.049 -1.001; H -3.743 3.200 -1.423; H -4.529 3.369 -0.091; O -4.296 -0.879 1.394; H -4.455 -0.400 0.538; H -3.361 -1.152 1.321; O -2.195 3.274 -2.224; H -1.862 2.360 -2.166; H -1.593 3.787 -1.635; O -1.629 0.534 4.206; H -1.290 0.819 3.339; H -2.611 0.577 4.096; O -5.870 -3.152 1.548; H -5.861 -3.405 2.483; H -5.304 -2.345 1.504; O -4.471 0.300 -1.048; H -4.576 1.283 -1.002; H -3.541 0.176 -1.312; O 4.316 0.009 -0.228; H 3.504 -0.486 -0.442; H 3.996 0.912 -0.080; O 1.459 -3.024 4.160; H 2.014 -2.272 4.414; H 0.538 -2.659 4.125; O -4.346 0.553 3.731; H -4.378 0.089 2.857; H -4.665 1.451 3.551; O 2.053 -3.681 1.505; H 1.839 -3.396 2.423; H 1.800 -2.932 0.939"}], "run_times": ["a search by a learned potential (OrbMol-v2, with a cheap continuum), with single points by B3LYP-D4 in C-PCM water in PySCF, 3 runs (3 to 9 atoms): 18 to 91 s each on 8 vCPUs (AMD EPYC).", "relaxation of the likeliest forms by B3LYP-D4 in C-PCM water, in PySCF, 2 runs (7 to 9 atoms): 64 to 184 s each on 8 vCPUs (AMD EPYC, Intel Xeon).", "a search by a learned potential (OrbMol-v2, with a cheap continuum), with single points and forces by B3LYP-D4 in C-PCM water in PySCF, 2 runs (7 to 9 atoms): 49 to 91 s each on 8 vCPUs (AMD EPYC, Intel Xeon).", "relaxation of the likeliest forms by B3LYP-D4 in C-PCM water, in PySCF (3 atoms): 17 s on 4 vCPUs (AMD EPYC).", "vibrations by B3LYP-D4 in C-PCM water, in PySCF, 2 runs (3 to 6 atoms): 5 to 105 s each on 4 vCPUs (AMD EPYC).", "def2-TZVPD single points in PySCF, in four functionals in SMD water, and in ωB97M-V also in C-PCM and a vacuum, 5 runs (1 to 9 atoms): 9 to 254 s each on 4 vCPUs (AMD EPYC, Intel Xeon).", "vibrations by B3LYP-D4 in C-PCM water, in PySCF, 2 runs (7 to 9 atoms): 83 to 121 s each on 16 vCPUs (AMD EPYC, Intel Xeon).", "a search of outer waters by a learned potential (OrbMol-v2, with a cheap continuum), 6 runs (37 to 45 atoms): 419 to 1,055 s each on 32 vCPUs (AMD EPYC, Intel Xeon).", "relaxation with outer waters by B3LYP-D4 in C-PCM water, in PySCF, 6 runs (37 to 45 atoms): 310 to 1,126 s each on 16 vCPUs (AMD EPYC, Intel Xeon).", "def2-TZVPD single points in PySCF, in three functionals in SMD water, 3 runs (42 to 45 atoms): 880 to 1,162 s each on 16 vCPUs (AMD EPYC, Intel Xeon).", "vibrations with outer waters by B3LYP-D4 in C-PCM water, in PySCF, 7 runs (37 to 45 atoms): 642 to 1,760 s each on 32 vCPUs (AMD EPYC, Intel Xeon).", "single point by B3LYP-D4 in C-PCM water, in PySCF (1 atoms): 11 s on 4 vCPUs (AMD EPYC).", "def2-TZVPD single points in PySCF, in three functionals in SMD water, 3 runs (37 atoms): 535 to 639 s each on 8 vCPUs (AMD EPYC, Intel Xeon)."]}